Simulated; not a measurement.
{"formula": "LaYCu2GeSi", "space_group": "P3m1", "property": "Bader charges", "method": {"name": "r²SCAN, with Bader's analysis of the density", "program": "our DFT code", "known_error": "In our tests on over 100 crystals, our DFT code's and VASP's mean charges of an element differed by 0.01 e in the median, and by about 0.3 e at most, in perchlorates, where our DFT code's match a calculation with all the electrons."}, "notes": ["Sites are numbered by element in the order of the structure's list, and are given only where an element's atoms differ by 0.05 e or more.", "A Bader charge is not an oxidation state: in a salt it's usually smaller, and in an alloy it also counts how the atoms share the space.", "Our own script averages the atoms' charges, and gives any maximum of the density on a bond between two like atoms of a non-metal or metalloid to those atoms.", "Electrons between the atoms, as in an electride, count as an atom's unless the density has a maximum there."], "values": {"mean_charges_e": {"La": 1.53, "Y": 1.75, "Cu": -0.5, "Ge": -1.16, "Si": -1.11}, "charges_of_unlike_sites_e": {"Cu1": -0.55, "Cu2": -0.46}, "mean_basin_volumes_Å3": {"La": 22.5, "Y": 15.3, "Cu": 17.4, "Ge": 24.7, "Si": 24.2}}, "structure": {"cell": {"a": 4.206, "c": 7.928}, "sites": [["La", "1a", 0, 0, 0], ["Y", "1a", 0, 0, 0.4971], ["Cu", "1b", "1/3", "2/3", 0.2694], ["Cu", "1c", "2/3", "1/3", 0.7252], ["Ge", "1b", "1/3", "2/3", 0.7343], ["Si", "1c", "2/3", "1/3", 0.2626]], "relaxed_in": "r²SCAN", "starting_structure": "a calculated one from the Open Quantum Materials Database"}, "ground_state": {"method": "r²SCAN", "program": "our DFT code", "energy_above_hull_meV_per_atom": 7, "magnetic_order": "none"}, "run_times": {"this_property": ["Our DFT code, r²SCAN single point with Bader charges (6 atoms, 972 k-points): 38 s on 4 vCPUs (AMD EPYC)."]}}